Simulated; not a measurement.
{"material": "amorphous Al₇₄Y₁₅Ti₁₁ oxide", "nominal_atomic_percent": {"Al": 28.96, "O": 60.86, "Ti": 4.31, "Y": 5.87}, "how_its_cells_were_made": "The learned potential PET-MAD-S 1.6 cooled 6 melts of about 98 atoms (starting temperature 2900 to 3400 K) at 63 to 75 K/ps, with its pressure corrected to DFT's, to 45% of their starting temperature, and then to 300 K in a few ps. VASP, in r²SCAN+rVV10 without spin, then relaxed each glass's atoms and volume at 0 K. Springs kept the hot anions from pairing. So fast a quench leaves more disorder than a real glass has, and the composition may really crystallise or unmix.", "cell": "Number 6 of 6. One cell's values scatter about the glass's.", "atoms_in_the_cell": {"Al": 28, "O": 59, "Ti": 4, "Y": 6}, "structure": {"method": "A learned potential's quench, last relaxed in r²SCAN+rVV10 by our DFT code.", "cubic_cell_side_angstrom": 10.176, "positions_angstrom": {"Al": [[5.7, 0.24, 5.69], [0.6, 9.57, 5.05], [7.66, 6.77, 3.0], [6.27, 8.33, 1.41], [9.72, 1.48, 7.34], [1.96, 1.97, 5.94], [2.25, 3.56, 3.2], [5.69, 0.98, 8.56], [8.59, 9.85, 10.1], [6.53, 8.03, 8.59], [6.12, 1.14, 2.83], [3.35, 4.32, 8.19], [3.95, 8.52, 7.29], [8.21, 9.51, 4.0], [7.46, 4.85, 4.87], [0.1, 7.15, 0.19], [2.14, 6.83, 8.33], [0.99, 9.55, 8.36], [2.71, 6.64, 5.08], [2.5, 1.84, 8.77], [4.91, 5.64, 4.06], [6.26, 5.32, 0.3], [9.59, 7.64, 6.99], [0.0, 6.6, 4.05], [0.73, 4.7, 6.31], [5.24, 5.8, 7.33], [7.0, 7.54, 5.85], [0.64, 8.61, 2.42]], "O": [[5.49, 7.56, 6.99], [6.97, 5.62, 6.42], [6.46, 6.23, 8.97], [9.94, 9.84, 3.4], [2.64, 7.42, 6.62], [1.52, 4.6, 1.83], [5.38, 9.85, 2.07], [5.11, 4.07, 7.73], [8.7, 5.55, 3.77], [0.51, 8.96, 6.66], [4.15, 5.49, 5.69], [1.69, 5.03, 7.76], [3.8, 7.19, 3.73], [1.33, 8.03, 4.21], [3.8, 6.07, 8.47], [6.0, 4.2, 4.17], [3.09, 2.66, 7.26], [1.34, 1.07, 7.52], [9.63, 5.85, 6.7], [7.15, 1.07, 9.46], [6.42, 6.71, 4.29], [7.29, 8.62, 10.11], [8.83, 2.78, 8.19], [0.43, 2.95, 6.13], [8.22, 3.35, 5.32], [1.93, 0.52, 4.87], [5.88, 1.45, 6.9], [9.39, 0.74, 5.69], [9.58, 5.56, 9.93], [8.96, 7.83, 4.96], [9.49, 0.14, 8.62], [0.01, 2.94, 0.26], [7.36, 3.96, 10.14], [6.89, 9.26, 5.22], [4.27, 1.56, 9.55], [0.35, 7.67, 8.6], [5.24, 9.4, 8.56], [1.79, 6.47, 10.17], [0.42, 2.65, 3.35], [2.69, 8.73, 8.63], [7.74, 1.08, 3.59], [5.71, 2.38, 1.67], [2.79, 3.01, 4.78], [2.57, 3.47, 9.63], [1.29, 5.52, 4.8], [4.18, 9.6, 5.96], [4.67, 7.76, 0.79], [4.65, 4.69, 0.57], [6.71, 6.4, 1.6], [8.79, 1.04, 1.06], [1.8, 0.63, 9.87], [5.11, 1.15, 4.28], [0.09, 6.95, 2.25], [10.01, 8.88, 0.71], [7.91, 7.94, 7.43], [7.63, 8.49, 2.64], [2.87, 2.25, 2.0], [2.2, 9.37, 2.01], [3.71, 4.71, 3.04]], "Ti": [[0.94, 4.48, 0.17], [9.19, 2.17, 4.47], [4.22, 2.92, 0.93], [8.31, 2.42, 9.98]], "Y": [[3.66, 9.64, 0.29], [0.75, 1.22, 1.6], [3.31, 6.26, 1.57], [3.54, 9.56, 3.82], [4.8, 3.12, 5.68], [8.2, 4.94, 8.16]]}}, "density": {"method": "The volume that VASP's r²SCAN+rVV10 gave after the learned potential's quench.", "known_error": "It was 4% from the measured density (root mean square) in 45 oxide glasses and dense films.", "g_per_cm3": 3.82}, "thermal_conductivity": {"method": "Calculated by the harmonic theory of Allen and Feldman, in r²SCAN+rVV10 without spin, by our plane-wave PAW DFT code. That relaxed the cell's atoms again at its volume, to 0.003 eV/Å, and found its force constants by perturbation theory, at 500 eV and Γ. They were interpolated to 4×4×4 wavevectors, with the long-ranged forces of the Born charges. A mode's diffusivity sums its couplings to the others by the heat flux, and we gave that sum's delta function a Gaussian's standard deviation of 1.5 meV, which is four spacings of the lower half of the modes. The modes have Bose–Einstein statistics, and the structure is frozen at every temperature. Anharmonicity, the long free paths of sound waves, any electrons' heat and a film's interfaces are left out.", "known_error": "It usually reads low, and it failed its check on films. For about 55 bulk oxide glasses at room temperature, it gave a median 0.8 of the measured value, and 0.65 to 1.1 for eight in ten. About a quarter of those were measured as diffusivities, which we multiplied by our own heat capacities. For 19 oxide and nitride films the median was 0.8 too, but that range was 0.5 to 1.6, and it predicted the changes between one laboratory's films no better than assuming none. In–Zn and In–Ga–Zn oxides read 0.45 to 0.75, and no oxide of Hf or Zr could be checked. Other temperatures are nearly unchecked, and the cold values can be much lower still, as Si₃N₄'s was at 100 K.", "at_300_k_w_per_m_k": 1.28, "along_x_y_and_z_at_300_k_w_per_m_k": [1.24, 1.32, 1.28], "by_temperature_w_per_m_k": {"100 K": 0.5, "150 K": 0.779, "200 K": 0.997, "250 K": 1.16, "300 K": 1.28, "400 K": 1.43, "500 K": 1.52, "600 K": 1.57}}, "dielectric_response": {"method": "Perturbation theory in r²SCAN+rVV10 by our DFT code, on a shifted 2×2×2 mesh, with the ions' part from the harmonic modes at Γ. One soft mode can dominate that part in a cell.", "known_error": "These weren't themselves checked against measurements. In 356 oxide cells both constants were a median 2% above those of a method in VASP, whose static constant erred by about 25% against measured oxides. That one was 1.6 to 1.8 times too high for five of nine films with much La or Zr, and only 0.4 to 0.6 of the four highest measured constants, those of Nb₂O₅, SrTa₂O₆, LaLuO₃ and a bismuth borate.", "electronic_dielectric_constant": 3.35, "static_dielectric_constant": 12.7, "mean_born_charges_e": {"Al": 2.89, "O": -2.03, "Ti": 4.13, "Y": 3.71}}, "run_times": ["r²SCAN+rVV10 relaxation, perturbation theory with a field and Allen–Feldman sums in our DFT code (97 atoms): 351 s on 16 vCPUs (AMD EPYC)."]}